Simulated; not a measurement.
{"series": "Substitutional Bi at the prismatic ⟨a⟩ edge dislocation in hcp elements", "what_changes": "the host", "about": "These values are gathered from the members' own records, and the series may have further members that aren't given here. A pair of members is compared in the methods that have both. The methods disagree on it if two put it in opposite orders, each by more than any stated margin, and it's otherwise too close to tell if one is within that margin. Signs are counted likewise. A percentage is null where the mean size is within the margin. Agreement between methods doesn't show that they're right.", "quantities": [{"quantity": "the binding energy at the best place found, in eV (positive for attraction)", "methods_and_checks": ["Plane-wave PAW DFT, on periodic arrays of dislocations 1 to 4 nm apart. PBEsol relaxed the structures, or RPBE those of Fe, Co and Ni, and the other methods are single points. This kind of calculation narrowly missed its check against measurements. r²SCAN gave 9 of 13 bindings within a factor of 1.5 (median error 18%), while H in Al, N in Fe, O in Ta and Ag in Al were 36 to 70% too weak. Differences between like cases had 13 of 16 signs right, but a median error of 53%, where 50% was allowed. That covers only the hosts Al, Fe, Ni, Cu, Ag, Ta and W."], "members": [{"member": "Ti", "RPBE": 0.6}, {"member": "Co", "note": "Its record lists doubts."}, {"member": "Zr", "r²SCAN": 0.5}]}]}